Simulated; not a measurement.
{"formula": "Tl3LaCe2Se6", "space_group": "C2/m", "property": "altermagnetism and spin splitting", "method": {"name": "r²SCAN+rVV10", "program": "dft", "known_error": "Its classing of a given order agreed with a second analysis for all 137 antiferromagnets in our tests, so it is as sure as the calculated order and structure."}, "notes": ["The values leave out spin–orbit coupling.", "The remaining notes are on the crystal's structure and ground state.", "r²SCAN leaves the 4f electron of trivalent Ce at the Fermi level, which can make an insulator a metal. A partly filled 4f shell has several states in r²SCAN, and a calculation can end in one that is up to 0.1 eV per atom above the lowest.", "With spin–orbit coupling a gap in r²SCAN+rVV10 is usually too narrow, so it needn't be nearer the real one than the gap without.", "r²SCAN+rVV10 can choose the wrong magnetic order, or give one to a crystal that really has none."], "caution": "The crystal's structure or ground state is in some doubt; see the notes after the results.", "structure": {"cell": {"a": 7.539, "b": 13.059, "c": 8.018, "beta": 108.28}, "sites": [["Tl", "2a", 0, 0, 0], ["Tl", "4g", 0, 0.3337, 0], ["La", "2d", 0, 0.5, 0.5], ["Ce", "4h", 0, 0.1667, 0.5], ["Se", "4i", 0.2349, 0, 0.713], ["Se", "8j", 0.2394, 0.3319, 0.7138]], "relaxed_in": "r²SCAN+rVV10", "starting_structure": "a calculated one from the Alexandria database"}, "values": {"is_altermagnet": false, "largest_spin_moment_within_a_sphere_μB": 1.02}, "ground_state": {"method": "r²SCAN+rVV10", "program": "dft", "energy_above_hull_meV_per_atom": 0, "magnetic_order": "antiferromagnetic"}, "notes_on_the_results": {"notes": ["In the calculated order, spins are opposed in all of the Ce–Ce pairs at 4.35 Å. The real crystal's pattern can be another.", "It isn't an altermagnet, since an inversion takes one spin's atoms to the other's, which makes the two spins' bands the same at every k-point. None of the orders that were searched is one.", "The remaining notes are on the crystal's structure and ground state.", "Beside the open 4f shell of trivalent Ce, the gap in r²SCAN+rVV10 usually opens at the 4f levels, and one of this size was typically a third of HSE06's in our tests."]}}